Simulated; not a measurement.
{"formula": "AsSe2", "space_group": "C2", "property": "point defect", "of": {"defect": "P on Se's site", "site": ["Se", "4c", 0.0333, 0.2789, 0.932]}, "method": {"name": "HSE06 supercell at one k-point, with the atoms held where r²SCAN+rVV10 left them after a search in PBEsol, and corrected for its size", "program": "VASP 6.6.1, with our DFT code for the band gap and the permittivities, and pydefect 0.10.1 for the correction", "known_error": "Only two deep acceptors' levels were checked, which were 0.06 and 0.13 eV deeper than measured."}, "notes": ["Only the nearest neighbours are listed, so longer bonds may be left out.", "The remaining notes are on the crystal's structure and ground state.", "The gap in r²SCAN+rVV10 is typically 20 to 30% too narrow, by our tests."], "structure": {"cell": {"a": 15.449, "b": 4.167, "c": 11.925, "beta": 124.1}, "sites": [["As", "4c", 0.1322, 0, 0.4403], ["As", "4c", 0.1841, 0.9133, 0.059], ["Se", "4c", 0.0333, 0.2789, 0.932], ["Se", "4c", 0.0916, 0.3678, 0.5662], ["Se", "4c", 0.168, 0.7924, 0.8515], ["Se", "4c", 0.2039, 0.3793, 0.3512]], "relaxed_in": "r²SCAN+rVV10", "starting_structure": "a calculated one from the Alexandria database"}, "values": {"host_band_gap_eV": 1.77, "stable_charges": [1, -1], "transition_levels": [{"charges": "+1/-1", "above_valence_band_eV": 0.6, "below_conduction_band_eV": 1.17}]}, "ground_state": {"method": "r²SCAN+rVV10", "program": "our DFT code", "energy_above_hull_meV_per_atom": 15, "magnetic_order": "none"}, "notes_on_the_results": {"notes": ["Charges from +1 to −1 were calculated, in a supercell of 48 atoms whose images lie 9.9 Å apart. There, at one mean-value k-point, away from Γ, VASP relaxed ten defect structures with PBEsol, and then, with r²SCAN+rVV10, the best at each charge that the defect held. A relaxation stops, often at its first step in the second functional, once it is predicted to gain under 4 meV more in the first or 8 meV in the second, and that gain is counted. One that runs out of steps may have up to 50 meV left. The size correction (after Kumagai and Oba) uses a static permittivity of 7.4 to 18.3 by axis. Of three sites it is on the one that is lowest at a charge of −1, by 0.32 and 0.35 eV in PBEsol. Its other charges were started only there, and on another site its levels may differ. Of the four sites that Se has, only three were calculated.", "VASP then ran HSE06 on two of the defect's structures and on the perfect cell, with the atoms held. Those are the states that were stable in r²SCAN or might become so, and the hybrid hasn't tested any other charge. The valence-band top is the perfect cell's highest level, moved by r²SCAN's step from its k-point to the true top, and the gap of 1.8 eV is HSE06's by our DFT code.", "As the Fermi level rises through the gap, the defect's charge goes from +1 to −1. (+1/−1) lies 0.60 eV above the valence-band top and 1.17 eV below the conduction-band bottom. It takes more than one electron at once (negative U), and there the charge 0 lies 0.56 eV higher by a hydrogen-like estimate.", "Counting from the valence-band top, the study from r²SCAN+rVV10's energies, in the same gap, has (+1/−1) at 0.44 eV.", "At a charge of −1, it has 1 Se at 2.29 Å and 2 As at 2.38 to 2.43 Å, where Se had 1 Se at 2.36 Å and 1 As at 2.47 Å. At a charge of +1, it has 2 Se at 2.26 to 2.44 Å and 1 As at 2.41 Å, where Se had 1 Se at 2.36 Å and 1 As at 2.47 Å, and lies 1.2 Å off the site."]}, "run_times": {"this_property": ["Our DFT code, r²SCAN single point, 2 runs (12 atoms): 17 s (36 k-points) and 41 s (120 k-points) on 4 vCPUs (AMD EPYC).", "Our DFT code, r²SCAN single point with band energies (12 atoms, 36 k-points, bands at 84 k-points): 17 s on 16 vCPUs (AMD EPYC).", "Our DFT code, r²SCAN single point with band energies, 4 runs (12 atoms): from 14 s (36 k-points, bands at 15 k-points) to 25 s (81 k-points, bands at 4 k-points) on 4 vCPUs (AMD EPYC), summing to 78 s.", "Our DFT code, HSE06 single point with band energies (12 atoms, 54 k-points, bands at 6 k-points): 4.5 min on 16 vCPUs (AMD EPYC).", "Our DFT code, r²SCAN DFPT Γ-point phonons, permittivity and Born charges with their ground state (12 atoms, 80 k-points, further k-points of its own for the field's response): 1.8 min on 16 vCPUs (AMD EPYC).", "pydefect, finite-size charge corrections, 11 runs: 2 to 3 s each on 4 vCPUs (AMD EPYC), summing to 25 s.", "Its runs, timed or not, include those on the perfect crystal, and the semilocal search for the defect's structures."]}}